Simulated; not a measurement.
{"film": "amorphous InGaZnO₄ of low density (5.24 g/cm³)", "defect": "an oxygen vacancy", "method": "Plane-wave PAW DFT in VASP 6.6.1, with the potentials In_d, Ga_d_GW, Zn, O and H, at 450 eV, in a periodic amorphous cell of about 72 metal atoms, made self-consistent at the one k-point (¼, ¼, ¼). Each run begins with a rough one in PBEsol, which in a charged cell gives a BRMIX warning, as it starts from neutral atoms. Every run is a single point at a structure that r²SCAN relaxed in our DFT code, in a cell that a learned potential had quenched. A defect's structure is a minimum from a search about one site. It needn't be the lowest there, nor its charge the stable one. The cell has one defect for about 100 O, and a uniform background cancels any charge. Its O are matched to the perfect film's by the least movement, which also names any vacant site, and a distance from the defect is from the nearest of that site and its H. The O K edge is the absorption of X-rays by one O's 1s electron, in the dipole approximation, as the mean of three polarisations. The cell is made self-consistent, without spin, with a whole 1s electron or half of one taken from that O and from the cell, in the meta-GGA r²SCAN or LAK. With that density held, the empty levels are found at four special k-points. A line's energy is its level, plus the cost in total energy of the whole hole in the same functional, plus one constant for each method, which puts crystalline ZnO's highest peak at 537.6 eV, the median of seven published spectra, which span 1.1 eV. Lines are Gaussians, 1 eV wide at half height, and there are no vibrations or excitations of a second electron. Everything is for 528 to 548 eV. The edge is where the cross-section first reaches 0.25 Mb, the mean energy is weighted by it, and a peak is a maximum that stands out by 3% of the highest. An initial-state shift is the depth of r²SCAN's 1s level with no hole, less the mean in the perfect cell. For that, the levels of the half of the atoms that lie furthest from the defect are aligned with the perfect cell's. The O is the hydroxyl's, or at a vacancy the one within 4 Å whose level the vacancy changes most, up or down. It's compared with the O at the same site of the perfect film. A film's spectrum would be the mean over all its O. The initial-state shifts aren't corrected for the charged defect's periodic images or background. In, Ga and Zn count as bonded to O within 2.65, 2.35 and 2.5 Å, and to H within 2.45, 2.2 and 2.25, and H to O within 1.3.", "film's_making": "The film is modelled by 8 cubic, periodic and stoichiometric cells of 168 atoms, with no surface and no hydrogen of their own. A learned potential cooled each from a melt, at 10 K/ps from 1,900 to 700 K, in a swollen box that it then released, which left it less dense, with wider voids. r²SCAN relaxed the cells to zero pressure, though a cube keeps a shear stress of about 1 GPa, and aged them: it put a vacancy (neutral, and +2) or a proton at each O, or a hydride beside each metal atom, relaxed, undid that and relaxed again, and kept any form that was over 0.04 eV lower with no O–O or metal–metal bond. A wider search can still find lower ones. A sputtered or ALD film isn't made so, and its structure may differ.", "known_errors": "At three sites in r²SCAN with a whole hole, a 3×3×3 mesh in place of the four k-points changed the cross-section by 1% on average, and moved the edge and peaks by at most 0.1 eV, though a faint peak can come or go. No larger cell was tried, and no second code has repeated a spectrum.", "lab_check": "Six measured peaks of crystalline β-Ga₂O₃, In₂O₃ and Mg(OH)₂ were compared with our nearest ones. On the scale that we had fixed beforehand, from the highest peaks of ZnO and MgO, r²SCAN's with a whole hole were 1.0 eV off on average, or 30% of the peaks' spacing, which misses our bar of 15%. That matched different peaks of MgO, so after seeing the spectra we set the scale here on ZnO alone. On it the miss is 0.5 eV (15%) with a whole hole in either functional, which is no fresh test. Half a hole does as well on the oxides, but gives no separate first peak in the hydroxide. The heights weren't checked, and we found no measured spectrum of a film like these or of a defect.", "series": "O K edges: oxygen vacancies in amorphous InGaZnO₄ of low density (5.24 g/cm³)", "cell": {"name": "cell 5, site 109", "atoms_with_no_defect": "In24 Ga24 Zn24 O96", "side_Å": 13.19, "film's_density_g/cm³": 5.24}, "charge": "+2", "metals_about_the_vacant_site_in_the_perfect_film": "Ga2Zn", "atoms_within_4_Å_of_the_defect_or_described_below,_by_their_numbers_in_this_cell,_xyz_in_Å": "the vacant site: 0.00 0.00 0.00; O 147: -1.52 0.84 0.75; Ga 27: -0.96 1.89 -0.75; Zn 67: -0.92 -2.07 -0.27; O 87: 0.86 -2.17 0.56; Ga 33: 2.27 -1.22 -0.19; O 116: 0.29 1.72 -2.16; O 140: 1.82 -0.96 -1.93; Zn 62: -0.62 2.16 2.02; O 101: 2.93 -0.06 1.17; O 132: -0.32 3.16 0.38; Ga 26: -3.17 -0.04 0.73; O 113: -2.75 -1.75 0.18; O 146: -1.18 -2.37 -2.16; Zn 52: 1.80 0.68 -2.87; O 80: 1.11 2.12 2.86; O 93: -2.53 2.38 -1.50; Ga 43: 2.61 1.05 2.68", "about_this_form": ["This form is a minimum in r²SCAN, but not in HSE06. Relaxing it in HSE06 in our DFT code led to another structure, with a move of 0.7 Å and a formation energy about 0.1 eV lower. All values here, HSE06's included, are at r²SCAN's structure.", "The perfect film here is a lower form of the cell, to which the search for this defect led.", "The film doesn't go back once this defect is undone, so its changes include a lasting rearrangement."], "O": "atom 146", "is": "the most changed O within 4 Å", "neighbours_(and_how_many_O_each_metal_has)": "Zn at 1.93 Å (3 O), In at 2.11 Å (5 O), In at 2.14 Å (5 O)", "from_the_defect_Å": 3.42, "in_the_perfect_film": "Zn at 1.98 Å (4 O), In at 2.15 Å (4 O), In at 2.20 Å (5 O), In at 2.42 Å (6 O)", "moved_from_there_Å": 0.45, "initial-state_shift_in_r²SCAN_eV": -0.79, "of_which_the_change_from_the_perfect_film_eV": -0.96, "absorption_in_the_perfect_film": {"cross-section_in_Mb_at_every_0.5_eV_from_528_eV": {"r²SCAN, whole hole": "0.00 0.00 0.00 0.00 0.01 0.05 0.14 0.39 0.74 0.94 0.91 0.74 0.59 0.59 0.66 0.69 0.73 0.86 1.03 0.91 0.66 0.53 0.44 0.37 0.38 0.36 0.32 0.32 0.35 0.40 0.42 0.42 0.42 0.41 0.37 0.34 0.33 0.37 0.41 0.42 0.43", "r²SCAN, half a hole": "0.00 0.00 0.00 0.00 0.02 0.08 0.21 0.47 0.79 0.96 0.93 0.79 0.68 0.68 0.75 0.79 0.80 1.02 1.25 1.12 0.90 0.73 0.56 0.51 0.49 0.43 0.39 0.40 0.45 0.50 0.49 0.48 0.47 0.44 0.40 0.38 0.40 0.44 0.45 0.46 0.46", "LAK, whole hole": "0.00 0.00 0.00 0.00 0.01 0.06 0.19 0.46 0.77 0.88 0.82 0.68 0.57 0.60 0.65 0.68 0.77 0.92 1.00 0.82 0.60 0.49 0.40 0.35 0.36 0.34 0.30 0.31 0.34 0.38 0.40 0.42 0.43 0.41 0.36 0.33 0.34 0.37 0.40 0.42 0.43"}, "peaks_in_eV_(and_Mb)": {"r²SCAN, whole hole": "532.6 (0.95), 537.0 (1.03), 543.9 (0.42)", "r²SCAN, half a hole": "532.6 (0.97), 537.0 (1.26), 542.7 (0.50)", "LAK, whole hole": "532.5 (0.88), 536.9 (1.01), 544.0 (0.43)"}, "edge_eV": {"r²SCAN, whole hole": 531.27, "r²SCAN, half a hole": 531.1, "LAK, whole hole": 531.14}, "mean_energy_eV": {"r²SCAN, whole hole": 538.26, "r²SCAN, half a hole": 538.32, "LAK, whole hole": 538.23}}, "absorption_with_the_defect": {"cross-section_in_Mb_at_every_0.5_eV_from_528_eV": {"r²SCAN, whole hole": "0.00 0.00 0.00 0.01 0.05 0.15 0.34 0.63 0.85 0.85 0.70 0.56 0.52 0.56 0.57 0.51 0.55 0.68 0.72 0.67 0.62 0.58 0.55 0.55 0.50 0.47 0.56 0.59 0.50 0.43 0.43 0.42 0.40 0.38 0.37 0.37 0.37 0.37 0.38 0.38 0.41", "r²SCAN, half a hole": "0.00 0.00 0.01 0.04 0.10 0.22 0.40 0.65 0.84 0.87 0.80 0.69 0.67 0.69 0.62 0.57 0.64 0.73 0.78 0.78 0.77 0.73 0.73 0.67 0.57 0.59 0.69 0.66 0.58 0.55 0.51 0.49 0.48 0.46 0.45 0.44 0.43 0.42 0.43 0.45 0.47", "LAK, whole hole": "0.00 0.00 0.00 0.01 0.06 0.18 0.41 0.68 0.83 0.79 0.65 0.54 0.52 0.57 0.54 0.51 0.59 0.68 0.67 0.63 0.60 0.55 0.53 0.51 0.46 0.46 0.53 0.56 0.49 0.45 0.45 0.42 0.40 0.38 0.37 0.36 0.35 0.36 0.36 0.38 0.41"}, "peaks_in_eV_(and_Mb)": {"r²SCAN, whole hole": "532.2 (0.88), 534.7 (0.58), 536.9 (0.72), 541.4 (0.60)", "r²SCAN, half a hole": "532.3 (0.87), 534.4 (0.69), 537.3 (0.79), 541.1 (0.70)", "LAK, whole hole": "532.1 (0.84), 534.6 (0.57), 536.6 (0.69), 541.3 (0.56)"}, "edge_eV": {"r²SCAN, whole hole": 530.8, "r²SCAN, half a hole": 530.6, "LAK, whole hole": 530.69}, "mean_energy_eV": {"r²SCAN, whole hole": 538.41, "r²SCAN, half a hole": 538.48, "LAK, whole hole": 538.35}}, "change_from_the_perfect_film_eV": {"edge": {"r²SCAN, whole hole": -0.47, "r²SCAN, half a hole": -0.5, "LAK, whole hole": -0.45}, "mean energy": {"r²SCAN, whole hole": 0.15, "r²SCAN, half a hole": 0.16, "LAK, whole hole": 0.12}}, "run_times": ["r²SCAN ground state, with core levels and field gradients, in VASP, 2 runs (167 to 168 atoms): 583 to 619 s each on 16 vCPUs (AMD EPYC).", "r²SCAN single point with a core hole, and its absorption at that density, in VASP, 2 runs (167 to 168 atoms): 1,591 to 2,821 s each on 16 vCPUs (AMD EPYC).", "r²SCAN single point with half a core hole, and its absorption at that density, in VASP, 2 runs (167 to 168 atoms): 2,949 to 3,013 s each on 16 vCPUs (AMD EPYC).", "LAK single point with a core hole, and its absorption at that density, in VASP, 2 runs (167 to 168 atoms): 1,702 to 2,690 s each on 16 vCPUs (AMD EPYC, Intel Xeon).", "LAK ground state, with core levels and field gradients, in VASP, 2 runs (167 to 168 atoms): 825 to 1,056 s each on 16 vCPUs (AMD EPYC)."]}